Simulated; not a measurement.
{"formula": "FePd15Cu4", "space_group": "P4/mmm", "property": "electric field gradients and quadrupole couplings", "method": {"name": "r²SCAN", "program": "dft", "known_error": "In our tests on 74 crystals, none a known magnet or with a U, 83 quadrupole couplings lay typically 10% from the measured ones, but small ones can be far off, and in four salts with nearly degenerate d orbitals Fe's Mössbauer splittings were mostly 1.6 to 3 times too large."}, "notes": ["The gradients are those of the magnetic state, whose order, uneven filling of the orbitals or slight distortion can give a site a gradient or an asymmetry that the structure's symmetry forbids. An NQR line leaves out the hyperfine field of that order, which would split it.", "The remaining notes are on the crystal's structure and ground state.", "r²SCAN puts the magnetic metals Cr, Fe and Co too low in energy beside many of their compounds, so one that has been made can seem unstable, most of all where that element is among its competing phases.", "r²SCAN can give a metal moments that are too large, or that the real one lacks, and can choose the wrong order."], "caution": "Some of these results are doubtful; see the notes after them.", "values": {"sites": null}, "structure": {"cell": {"a": 3.852, "c": 19.124}, "sites": [["Fe", "1a", 0, 0, 0], ["Pd", "1c", 0.5, 0.5, 0], ["Pd", "2e", 0, 0.5, 0.5], ["Pd", "2h", 0.5, 0.5, 0.2003], ["Pd", "2h", 0.5, 0.5, 0.4006], ["Pd", "4i", 0, 0.5, 0.0997], ["Pd", "4i", 0, 0.5, 0.3007], ["Cu", "2g", 0, 0, 0.201], ["Cu", "2g", 0, 0, 0.4001]], "relaxed_in": "r²SCAN", "starting_structure": "a calculated one from the Alexandria database"}, "ground_state": {"method": "r²SCAN", "program": "dft", "energy_above_hull_meV_per_atom": 16, "magnetic_order": "antiferromagnetic"}, "notes_on_the_results": {"notes": ["The gradients are for atoms at rest. Vzz is the tensor's principal value of largest size, in 10²¹ V/m², and η its asymmetry. C_Q is the size of eQVzz/h, for ⁶³Cu, which has spin 3/2 and Q = −220 mb (Stone, IAEA, INDC(NDS)-0833, 2021). A site's number counts its element's sites in the structure's order. None is given as a value, since a gradient at Cu didn't settle.", "At Cu1, Vzz = +0.21 along c and η = 0, so ⁶³Cu has C_Q = 1.13 MHz and its NQR line at 0.567 MHz. A coarser mesh of k-points changes it by 18%.", "The gradient at Cu2 didn't settle, since its Vzz of about −0.07 changes by 0.06 on a coarser mesh of k-points.", "By Löwdin's projections, Cu1's d orbitals hold 9.77 electrons, and dxy + dx²−y² − (dxz + dyz)/2 − dz² is 0.00, with z along the axis of Vzz. These counts move charge from anions to cations, so they compare only between sites with like neighbours, and to about 0.03 electron. A positive imbalance makes Vzz more positive, but uneven p orbitals, which aren't counted, often outweigh it.", "Vzz at other sites: Fe −0.78, Pd1 −2.97, Pd2 +1.41, Pd3 +0.71, Pd4 +1.50, Pd5 −1.66, Pd6 +1.03.", "At another element's site that isn't called unsure, a coarser mesh of k-points may change the gradient by up to a quarter, or by 0.04 × 10²¹ V/m² where it is small."]}, "run_times": {"this_property": ["r²SCAN single point with electric field gradients, 2 runs (40 atoms, spin-polarised): 73 s (128 k-points) and 2.4 min (196 k-points) on 16 vCPUs (AMD EPYC).", "r²SCAN single point (40 atoms, 392 k-points, spin-polarised): 11 min on 16 vCPUs (Intel Xeon).", "Together these used 4.0 vCPU-hours."]}}